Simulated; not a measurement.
{"formula": "Rb3Bi2NpSe6", "space_group": "C2/m", "property": "effective masses", "method": {"name": "r²SCAN+rVV10 without spin–orbit coupling or phonons, as the bare bands' conductivity masses, averaged over each edge's carriers at 300 K", "program": "The DFT code and BoltzTraP2 26.3.1"}, "notes": ["A carrier's mass is the harmonic mean over directions.", "The distance to the next band is the least at one k-point, among the states within 0.1 eV of the edge.", "The masses are averaged over magnetic domains.", "The moments are held in their order, which a real crystal may have lost at 300 K. Another order, even of nearly the same energy, can halve or double a heavy mass.", "Values are capped at 50 mₑ. A heavier mass is only rough, and the interpolation's noise can make it far too light.", "In reality an actinide's 5f bands are much changed by spin–orbit coupling and by correlation, which are left out, so the figures for any edge that is made of them are only a rough guide.", "The remaining notes are on the crystal's structure and ground state.", "A partly filled 5f shell has several states in r²SCAN, and a calculation can end in one that is up to 0.1 eV per atom above the lowest, with another gap and another ranking of the magnetic orders.", "The ground state's moments on neptunium are the spins alone, without the orbital moments that spin–orbit coupling brings. The real moments on neptunium, and their order, may be quite different, or they may vanish.", "r²SCAN puts the filled 5f levels of neptunium too high and the empty ones too low, so the real gap may be much wider than r²SCAN's.", "The ground state's band edges weren't searched for again with spin–orbit coupling, so its gap with that may be too wide. The ground state's two gaps alone don't show whether spin–orbit coupling has inverted the bands.", "With spin–orbit coupling a gap in r²SCAN+rVV10 is usually too narrow, unless the bands are inverted, so it needn't be nearer the real one than the gap without.", "r²SCAN+rVV10 can choose the wrong magnetic order, or give one to a crystal that really has none."], "caution": "Some of these results are doubtful; see the notes after them.", "values": {"electron_mass_mₑ": 0.67, "electron_masses_by_direction_mₑ": {"along a": 0.44, "along b": 0.48, "normal to the ab plane": 7.5}, "electron_density_of_states_mass_mₑ": 1.0, "effective_density_of_conduction_states_at_300_K_per_cm3": 2.5e+19, "distance_to_the_next_conduction_band_of_its_spin_eV": 0.39, "hole_mass_mₑ": "over 50", "hole_masses_by_direction_mₑ": {"at 7° from the normal to the ab plane": "over 50", "along b": "over 50", "at 7° from a": "over 50"}, "hole_density_of_states_mass_mₑ": 16, "effective_density_of_valence_states_at_300_K_per_cm3": 1.6e+21, "distance_to_the_next_valence_band_of_its_spin_eV": 0.11}, "structure": {"cell": {"a": 7.452, "b": 12.906, "c": 8.309, "beta": 107.39}, "sites": [["Rb", "2a", 0, 0, 0], ["Rb", "4g", 0, 0.3328, 0], ["Bi", "4h", 0, 0.1666, 0.5], ["Np", "2d", 0, 0.5, 0.5], ["Se", "4i", 0.2351, 0, 0.7046], ["Se", "8j", 0.2347, 0.3335, 0.7044]], "relaxed_in": "r²SCAN+rVV10", "starting_structure": "a calculated one from the Alexandria database"}, "ground_state": {"method": "r²SCAN+rVV10", "program": "dft", "energy_above_hull_meV_per_atom": 0, "magnetic_order": "antiferromagnetic"}, "notes_on_the_results": {"notes": ["Spin–orbit coupling, which is left out, takes much of r²SCAN+rVV10's gap, so the real masses may be far from these, and even several times lighter.", "Holes: 82 mₑ at 7° from the normal to the ab plane, 110 along b and 490 at 7° from a, with a harmonic mean of 130. Their density-of-states mass, with all bands and valleys, is 15.9 mₑ. At the edge's own wavevector, the next band of its spin lies 0.19 eV lower. Among the states within 0.1 eV of the edge, that vertical distance falls to about 0.11 eV.", "The gap of these bands, 1.19 eV, is well under HSE06's, 2.11, so their edges may be other states than the real ones, or have other shapes.", "The magnetic cell is twice as large as the crystal's primitive cell. That folds the bands, so the next band can be the same one, brought from another wavevector."], "on_the_method": {"known_error": "We have no test on magnets or on bands as narrow as its holes', whose masses depend strongly on the functional, and whose real carriers often hop as small polarons."}}, "run_times": {"this_property": ["r²SCAN+rVV10 single point with band energies, 5 runs (24 atoms, 64 k-points, spin-polarised): from 4.6 min (bands at 43 k-points) to 11 min (bands at 320 k-points) on 16 vCPUs, summing to 41 min.", "BoltzTraP2, band interpolation and Boltzmann transport (24 atoms, 12 bands, 481 irreducible k-points): 5 s on 4 vCPUs (Intel Xeon).", "Together these used 11 vCPU-hours."]}}